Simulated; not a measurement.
{"formula": "Mg4GaSn3", "space_group": "Pmm2", "property": "plasma frequency and Fermi velocity", "method": {"name": "r²SCAN", "program": "The DFT code and BoltzTraP2 26.3.1", "known_error": "In our tests on 28 metals, its plasma frequencies missed the measured ones by 13% in the median and were mostly too high, most of all in the magnets Fe and FeSn, at 1.7 and 2.6 times the measured."}, "notes": ["BoltzTraP2 interpolated the bands from 1210 irreducible k-points. The sums over the Fermi surface are at 300 K, without spin–orbit coupling. The plasma frequency is Drude's, unscreened. All electrons are taken to have one mean free path λ, which isn't calculated. Correlations that make electrons heavier are left out.", "The remaining notes are on the crystal's structure and ground state.", "r²SCAN puts grey tin, the reference for Sn, about 0.1 eV per atom too far below white tin, the metal (against the real difference in Mehl et al., arXiv:2010.07168). So a metal's formation energy can be about 0.1 eV too high for each Sn atom, as our fit to measured intermetallics also finds, with a wide scatter. That changes its energy above the hull only where elemental Sn is a competing phase."], "structure": {"cell": {"a": 4.275, "b": 4.37, "c": 10.201}, "sites": [["Mg", "1a", 0, 0, 0], ["Mg", "1b", 0, 0.5, 0.4695], ["Mg", "1c", 0.5, 0, 0.735], ["Mg", "1d", 0.5, 0.5, 0.2397], ["Ga", "1a", 0, 0, 0.2682], ["Sn", "1b", 0, 0.5, 0.7578], ["Sn", "1c", 0.5, 0, 0.4489], ["Sn", "1d", 0.5, 0.5, 0.9582]], "relaxed_in": "r²SCAN", "starting_structure": "a guess, made by putting other elements into a known structure and scaling its cell"}, "values": {"plasma_frequency_eV": 4.88, "rms_fermi_velocity_1e5_m_per_s": 7.74, "resistivity_times_mean_free_path_1e-16_ohm_m2": 17.3, "lowest_plasma_frequency_eV": 4.51, "highest_plasma_frequency_eV": 5.52, "resistivity_times_mean_free_path_along_best_axis_1e-16_ohm_m2": 14.8, "resistivity_times_mean_free_path_along_worst_axis_1e-16_ohm_m2": 19.1}, "ground_state": {"method": "r²SCAN", "program": "dft", "energy_above_hull_meV_per_atom": 130, "magnetic_order": "none"}, "notes_on_the_results": {"notes": ["The plasma frequency is 5.52 eV along b, 4.55 along c and 4.51 along a, with a root mean square of 4.88. On their own k-mesh, these sums have 0.36 states per eV and atom at the Fermi level.", "The resistivity times λ is 14.8 × 10⁻¹⁶ Ω m² along b, 18.6 along a and 19.1 along c, with a harmonic mean of 17.3."]}, "run_times": {"this_property": ["r²SCAN single point with band energies (8 atoms, 252 k-points, bands at 82 k-points): 27 s on 4 vCPUs (AMD EPYC).", "r²SCAN single point with band energies, 6 runs (8 atoms, 252 k-points): from 10 s (bands at 195 k-points) to 30 s (bands at 1,210 k-points) on 16 vCPUs (AMD EPYC), summing to 1.8 min.", "BoltzTraP2, band interpolation and Boltzmann transport, 4 runs (8 atoms, 8 bands): from 15 s (82 irreducible k-points) to 21 s (504 irreducible k-points) on 4 vCPUs (AMD EPYC), summing to 71 s.", "Together these used 36 vCPU-minutes."]}}